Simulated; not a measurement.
{"formula": "P2Se", "space_group": "P2_1/m", "property": "effective masses", "method": {"name": "r²SCAN+rVV10 without spin–orbit coupling or phonons, as the bare bands' conductivity masses, averaged over each edge's carriers at 300 K", "program": "The DFT code and BoltzTraP2 26.3.1"}, "notes": ["The layers lie in the ab plane.", "A carrier's mass is the harmonic mean over directions.", "The distance to the next band is the least at one k-point, among the states within 0.1 eV of the edge.", "Coordinates of k are in the reciprocal axes of the conventional cell."], "caution": "Some of these results are doubtful; see the notes after them.", "values": {"electron_mass_mₑ": 0.26, "electron_masses_by_direction_mₑ": {"along b": 0.13, "at 19° from [10−1]": 0.42, "at 2° from [101]": 0.6}, "electron_mass_within_layers_mₑ": 0.21, "electron_density_of_states_mass_mₑ": 0.79, "effective_density_of_conduction_states_at_300_K_per_cm3": 1.8e+19, "conduction_bottom_at": "near k = (0.43, 0.1, 0.19)", "distance_to_the_next_conduction_band_eV": 0.34, "hole_mass_mₑ": 0.39, "hole_masses_by_direction_mₑ": {"at 19° from the normal to the ab plane": 0.23, "along b": 0.49, "at 19° from a": 0.77}, "hole_mass_within_layers_mₑ": 0.54, "hole_density_of_states_mass_mₑ": 0.51, "effective_density_of_valence_states_at_300_K_per_cm3": 9e+18, "valence_top_at": "zone-boundary point k = (0.5, 0, −0.5)", "distance_to_the_next_valence_band_eV": 0.93}, "structure": {"cell": {"a": 5.28, "b": 3.391, "c": 7.475, "beta": 107.5}, "sites": [["P", "2e", 0.0317, 0.25, 0.1048], ["P", "2e", 0.6186, 0.25, 0.133], ["Se", "2e", 0.311, 0.25, 0.6459]], "relaxed_in": "r²SCAN+rVV10", "starting_structure": "a calculated one from the Alexandria database"}, "ground_state": {"method": "r²SCAN+rVV10", "program": "dft", "energy_above_hull_meV_per_atom": 38, "magnetic_order": "none"}, "notes_on_the_results": {"notes": ["The gap of these bands, 0.31 eV, is well under HSE06's with spin–orbit coupling, 0.64, so a light band's mass is probably too light.", "The remaining notes are on the crystal's structure and ground state.", "In r²SCAN+rVV10, a gap as narrow as this crystal's is often half the real one, or less."], "on_the_method": {"known_error": "These bands' gap is far from HSE06's, which our tests don't cover, and a light band's mass can then be off by a factor of two or more."}}, "run_times": {"this_property": ["r²SCAN+rVV10 single point with band energies, 2 runs (6 atoms, 180 k-points): 6 s (bands at 1 k-point) and 16 s (bands at 121 k-points) on 4 vCPUs (AMD EPYC).", "r²SCAN+rVV10 single point with band energies, 4 runs (6 atoms, 180 k-points): from 7 s (bands at 252 k-points) to 8 s (bands at 269 k-points) on 16 vCPUs (AMD EPYC), summing to 29 s.", "BoltzTraP2, band interpolation and Boltzmann transport (6 atoms, 4 bands, 602 irreducible k-points): 8 s on 4 vCPUs (AMD EPYC).", "Together these used 9.7 vCPU-minutes."]}}